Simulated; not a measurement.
{"series": "Core levels of the products of the adsorption of aldehydes and ketones on amorphous SiO₂ with 4.1 F per nm²", "what_changes": "the groups on the carbonyl", "about": "These values are gathered from the members' own records, and the series may have further members that aren't given here. A pair of members is compared in the methods that have both. The methods disagree on it if two put it in opposite orders, each by more than any stated margin, and it's otherwise too close to tell if one is within that margin. Signs are counted likewise. A percentage is null where the mean size is within the margin. Agreement between methods doesn't show that they're right.", "quantities": [{"quantity": "O 1s binding energy from the clean face's vacuum level, in eV", "methods_and_checks": ["Plane-wave PAW DFT in VASP 6.6.1, as the difference of total energies with and without a core hole, corrected on a surface for the hole's periodic images. Each functional takes the same structure, which r²SCAN+rVV10 in our DFT code relaxed, mostly from a learned potential's proposal. Each element's binding energies are tied to one measured line, so the functionals' agreement on their size shows little, and it's their changes between members that test them. The runs have a frozen core, and on our test molecules r²SCAN's 2p shifts of Al, Si, P and S were on average 6 to 7% larger than all-electron PySCF's, by up to 0.6 eV, and some metals' were off by as large a share or more. A small shift whose initial- and final-state parts nearly cancel can be off by a larger one. A member with unlike atoms of an element gives the sort that its note names. Unless the quantity names an element, that atom can be of another element from one member to the next, as the one that binds comes first. Outside metals each face has its own zero, its vacuum level, so a change of binding energy between faces includes that of their potentials, and spectra wouldn't show it as it stands. Members can differ in their site and coverage, and their own records have the known errors."], "members": [{"member": "MeCHO", "note": "1s of O in C2H4O, bonded to C, and to Si of the surface; its sort is unchecked against measurements", "r²SCAN": 538.46, "HSE06": 538.46, "PBEsol": 538.48}, {"member": "acetone", "note": "1s of O in C3H6O, bonded to C, and to Si of the surface; its sort is unchecked against measurements", "r²SCAN": 538.25, "HSE06": 538.25, "PBEsol": 538.28}, {"member": "butanal", "note": "1s of O in C4H8O, bonded to C, and to Si of the surface; its sort is unchecked against measurements", "r²SCAN": 538.42, "HSE06": 538.43, "PBEsol": 538.45}], "agreement": {"margin": 0.1, "all methods": {"on_each_member's_sign": {"agree": 3, "disagree": 0}, "on_each_pair's_order": {"agree": 2, "disagree": 0, "too_close_to_tell": 1}}, "HSE06 against r²SCAN": {"on_each_member's_sign": {"agree": 3, "disagree": 0}, "on_each_pair's_order": {"agree": 2, "disagree": 0, "too_close_to_tell": 1}, "mean_difference": 0.00333, "mean_absolute_difference_as_percent_of_the_mean_size": 0.0, "mean_absolute_difference_in_changes_between_members_as_percent_of_their_mean_size": 4.8}, "PBEsol against r²SCAN": {"on_each_member's_sign": {"agree": 3, "disagree": 0}, "on_each_pair's_order": {"agree": 2, "disagree": 0, "too_close_to_tell": 1}, "mean_difference": 0.0267, "mean_absolute_difference_as_percent_of_the_mean_size": 0.0, "mean_absolute_difference_in_changes_between_members_as_percent_of_their_mean_size": 4.8}}}, {"quantity": "shift of the named atom's line from the free molecule's, in eV", "methods_and_checks": ["Plane-wave PAW DFT in VASP 6.6.1, as the difference of total energies with and without a core hole, corrected on a surface for the hole's periodic images. Each functional takes the same structure, which r²SCAN+rVV10 in our DFT code relaxed, mostly from a learned potential's proposal. Each element's binding energies are tied to one measured line, so the functionals' agreement on their size shows little, and it's their changes between members that test them. The runs have a frozen core, and on our test molecules r²SCAN's 2p shifts of Al, Si, P and S were on average 6 to 7% larger than all-electron PySCF's, by up to 0.6 eV, and some metals' were off by as large a share or more. A small shift whose initial- and final-state parts nearly cancel can be off by a larger one. A member with unlike atoms of an element gives the sort that its note names. Unless the quantity names an element, that atom can be of another element from one member to the next, as the one that binds comes first. Outside metals each face has its own zero, its vacuum level, so a change of binding energy between faces includes that of their potentials, and spectra wouldn't show it as it stands. Members can differ in their site and coverage, and their own records have the known errors."], "members": [{"member": "MeCHO", "note": "1s of O in C2H4O, bonded to C, and to Si of the surface; counted from free MeCHO's O bonded to C; its sort is unchecked against measurements", "r²SCAN": 0.01, "HSE06": 0.01, "PBEsol": -0.08}, {"member": "acetone", "note": "1s of O in C3H6O, bonded to C, and to Si of the surface; counted from free acetone's O bonded to C; its sort is unchecked against measurements", "r²SCAN": 0.47, "HSE06": 0.45, "PBEsol": 0.39}, {"member": "butanal", "note": "1s of O in C4H8O, bonded to C, and to Si of the surface; counted from free butanal's O bonded to C; its sort is unchecked against measurements", "r²SCAN": 0.22, "HSE06": 0.23, "PBEsol": 0.16}], "agreement": {"margin": 0.1, "all methods": {"on_each_member's_sign": {"agree": 2, "disagree": 0, "too_close_to_tell": 1}, "on_each_pair's_order": {"agree": 3, "disagree": 0}}, "HSE06 against r²SCAN": {"on_each_member's_sign": {"agree": 2, "disagree": 0, "too_close_to_tell": 1}, "on_each_pair's_order": {"agree": 3, "disagree": 0}, "mean_difference": -0.00333, "mean_absolute_difference_as_percent_of_the_mean_size": 4.3, "mean_absolute_difference_in_changes_between_members_as_percent_of_their_mean_size": 6.5}, "PBEsol against r²SCAN": {"on_each_member's_sign": {"agree": 2, "disagree": 0, "too_close_to_tell": 1}, "on_each_pair's_order": {"agree": 3, "disagree": 0}, "mean_difference": -0.0767, "mean_absolute_difference_as_percent_of_the_mean_size": 32.9, "mean_absolute_difference_in_changes_between_members_as_percent_of_their_mean_size": 6.5}}}, {"quantity": "C 1s binding energy from the clean face's vacuum level, in eV", "methods_and_checks": ["Plane-wave PAW DFT in VASP 6.6.1, as the difference of total energies with and without a core hole, corrected on a surface for the hole's periodic images. Each functional takes the same structure, which r²SCAN+rVV10 in our DFT code relaxed, mostly from a learned potential's proposal. Each element's binding energies are tied to one measured line, so the functionals' agreement on their size shows little, and it's their changes between members that test them. The runs have a frozen core, and on our test molecules r²SCAN's 2p shifts of Al, Si, P and S were on average 6 to 7% larger than all-electron PySCF's, by up to 0.6 eV, and some metals' were off by as large a share or more. A small shift whose initial- and final-state parts nearly cancel can be off by a larger one. A member with unlike atoms of an element gives the sort that its note names. Unless the quantity names an element, that atom can be of another element from one member to the next, as the one that binds comes first. Outside metals each face has its own zero, its vacuum level, so a change of binding energy between faces includes that of their potentials, and spectra wouldn't show it as it stands. Members can differ in their site and coverage, and their own records have the known errors."], "members": [{"member": "MeCHO", "note": "1s of C in C2H4O, bonded to H, O and C, and to O of the surface; its sort is unchecked against measurements", "r²SCAN": 294.46, "HSE06": 294.57, "PBEsol": 294.34}, {"member": "acetone", "note": "1s of C in C3H6O, bonded to O and 2 C, and to O of the surface; its sort is unchecked against measurements", "r²SCAN": 294.47, "HSE06": 294.61, "PBEsol": 294.41}, {"member": "butanal", "note": "1s of C in C4H8O, bonded to H, O and C, and to O of the surface; its sort is unchecked against measurements", "r²SCAN": 294.21, "HSE06": 294.33, "PBEsol": 294.1}], "agreement": {"margin": 0.1, "all methods": {"on_each_member's_sign": {"agree": 3, "disagree": 0}, "on_each_pair's_order": {"agree": 2, "disagree": 0, "too_close_to_tell": 1}}, "HSE06 against r²SCAN": {"on_each_member's_sign": {"agree": 3, "disagree": 0}, "on_each_pair's_order": {"agree": 2, "disagree": 0, "too_close_to_tell": 1}, "mean_difference": 0.123, "mean_absolute_difference_as_percent_of_the_mean_size": 0.0, "mean_absolute_difference_in_changes_between_members_as_percent_of_their_mean_size": 11.5}, "PBEsol against r²SCAN": {"on_each_member's_sign": {"agree": 3, "disagree": 0}, "on_each_pair's_order": {"agree": 2, "disagree": 0, "too_close_to_tell": 1}, "mean_difference": -0.0967, "mean_absolute_difference_as_percent_of_the_mean_size": 0.0, "mean_absolute_difference_in_changes_between_members_as_percent_of_their_mean_size": 23.1}}}, {"quantity": "shift from the substrate's own line, of a surface atom that the species has changed, in eV", "methods_and_checks": ["Plane-wave PAW DFT in VASP 6.6.1, as the difference of total energies with and without a core hole, corrected on a surface for the hole's periodic images. Each functional takes the same structure, which r²SCAN+rVV10 in our DFT code relaxed, mostly from a learned potential's proposal. Each element's binding energies are tied to one measured line, so the functionals' agreement on their size shows little, and it's their changes between members that test them. The runs have a frozen core, and on our test molecules r²SCAN's 2p shifts of Al, Si, P and S were on average 6 to 7% larger than all-electron PySCF's, by up to 0.6 eV, and some metals' were off by as large a share or more. A small shift whose initial- and final-state parts nearly cancel can be off by a larger one. A member with unlike atoms of an element gives the sort that its note names. Unless the quantity names an element, that atom can be of another element from one member to the next, as the one that binds comes first. Outside metals each face has its own zero, its vacuum level, so a change of binding energy between faces includes that of their potentials, and spectra wouldn't show it as it stands. Members can differ in their site and coverage, and their own records have the known errors."], "members": [{"member": "MeCHO", "note": "2p3/2 of surface Si bonded to 3 O, and to O of the species; its sort is unchecked against measurements", "r²SCAN": -0.35, "HSE06": -0.34, "PBEsol": -0.33}, {"member": "acetone", "note": "2p3/2 of surface Si bonded to 3 O, and to O of the species; its sort is unchecked against measurements", "r²SCAN": -0.38, "HSE06": -0.38, "PBEsol": -0.37}, {"member": "butanal", "note": "1s of surface O bonded to Si, and to C of the species; its sort is unchecked against measurements", "r²SCAN": -0.41, "HSE06": -0.41, "PBEsol": -0.36}], "agreement": {"margin": 0.1, "all methods": {"on_each_member's_sign": {"agree": 3, "disagree": 0}, "on_each_pair's_order": {"agree": 0, "disagree": 0, "too_close_to_tell": 3}}, "HSE06 against r²SCAN": {"on_each_member's_sign": {"agree": 3, "disagree": 0}, "on_each_pair's_order": {"agree": 0, "disagree": 0, "too_close_to_tell": 3}, "mean_difference": 0.00333, "mean_absolute_difference_as_percent_of_the_mean_size": 0.9, "mean_absolute_difference_in_changes_between_members_as_percent_of_their_mean_size": null}, "PBEsol against r²SCAN": {"on_each_member's_sign": {"agree": 3, "disagree": 0}, "on_each_pair's_order": {"agree": 0, "disagree": 0, "too_close_to_tell": 3}, "mean_difference": 0.0267, "mean_absolute_difference_as_percent_of_the_mean_size": 7.0, "mean_absolute_difference_in_changes_between_members_as_percent_of_their_mean_size": null}}}]}